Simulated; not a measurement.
{"series": "Dopants on 3.12% of the As sites of InAs (5.6×10²⁰ cm⁻³)", "what_changes": "the dopant", "about": "These values are gathered from the members' own records, and the series may have further members that aren't given here. A pair of members is compared in the methods that have both. The methods disagree on it if two put it in opposite orders, each by more than any stated margin, and it's otherwise too close to tell if one is within that margin. Signs are counted likewise. A percentage is null where the mean size is within the margin. Agreement between methods doesn't show that they're right.", "quantities": [{"quantity": "free electrons for each dopant, with holes negative", "methods_and_checks": ["Plane-wave PAW calculations in VASP 6.6.1 (our patched build) of ordered supercells with the undoped lattice, on r²SCAN's structures (with rVV10 in a layered host), with no spin–orbit coupling. Our own script unfolds their bands onto the host's."], "agreement": {"margin": 0.15, "all methods": {"on_each_pair's_order": {"agree": 54, "disagree": 0, "too_close_to_tell": 24}}, "TASK against r²SCAN": {"on_each_pair's_order": {"agree": 54, "disagree": 0, "too_close_to_tell": 24}, "mean_difference": 0.0, "mean_absolute_difference_as_percent_of_the_mean_size": 0.0}, "LAK against r²SCAN": {"on_each_pair's_order": {"agree": 54, "disagree": 0, "too_close_to_tell": 24}, "mean_difference": 0.0, "mean_absolute_difference_as_percent_of_the_mean_size": 0.0}, "HSE06 against r²SCAN": {"on_each_pair's_order": {"agree": 47, "disagree": 0, "too_close_to_tell": 19}, "mean_difference": 0.0, "mean_absolute_difference_as_percent_of_the_mean_size": 0.0}}}, {"quantity": "the change in the gap between the host's band edges, at the undoped lattice, in eV", "methods_and_checks": ["Plane-wave PAW calculations in VASP 6.6.1 (our patched build) of ordered supercells with the undoped lattice, on r²SCAN's structures (with rVV10 in a layered host), with no spin–orbit coupling. Our own script unfolds their bands onto the host's. None of these functionals has the carriers' dynamical screening, which narrows a real doped crystal's gap, and only the hybrid has part of their exchange. The gap's narrowing by carriers missed our check: for Si in β-Ga₂O₃ and Zn in GaAs, HSE06 gave only about 12% of that inferred from measurements, and the meta-GGAs about 5%. For 11 isovalent dopants in tetrahedral hosts and In₂O₃, HSE06's change of gap, with the lattice free, always had the measured sign, and a median error of 0.02 eV, or 18% (15 to 34% in the meta-GGAs). It missed our check on the differences between one host's dopants. The array's shape matters. For 147 dopants in two shapes of cell, scaled to one concentration, r²SCAN's change of gap differed by a median of 0.012 eV (28% of it), and for one in ten by over 0.04 eV, or more than its own size. The edges are the host's own, at Γ and at Γ, and each is the mean of any states that the dopant splits, at one k-point of the cell. Its own states, a split-off one or another valley may lie further into the gap."], "agreement": {"margin": 0.01, "all methods": {"on_each_pair's_order": {"agree": 68, "disagree": 0, "too_close_to_tell": 10}}, "LAK against TASK": {"on_each_pair's_order": {"agree": 74, "disagree": 0, "too_close_to_tell": 4}, "mean_difference": -0.00592, "mean_absolute_difference_as_percent_of_the_mean_size": 6.5}, "r²SCAN against TASK": {"on_each_pair's_order": {"agree": 61, "disagree": 0, "too_close_to_tell": 5}, "mean_difference": 0.0182, "mean_absolute_difference_as_percent_of_the_mean_size": 21.1}, "HSE06 against TASK": {"on_each_pair's_order": {"agree": 46, "disagree": 0, "too_close_to_tell": 9}, "mean_difference": -0.00236, "mean_absolute_difference_as_percent_of_the_mean_size": 23.0}}}, {"quantity": "the change in the gap once the lattice is free, in eV", "methods_and_checks": ["Plane-wave PAW calculations in VASP 6.6.1 (our patched build) of ordered supercells with the undoped lattice, on r²SCAN's structures (with rVV10 in a layered host), with no spin–orbit coupling. Our own script unfolds their bands onto the host's. None of these functionals has the carriers' dynamical screening, which narrows a real doped crystal's gap, and only the hybrid has part of their exchange. The gap's narrowing by carriers missed our check: for Si in β-Ga₂O₃ and Zn in GaAs, HSE06 gave only about 12% of that inferred from measurements, and the meta-GGAs about 5%. For 11 isovalent dopants in tetrahedral hosts and In₂O₃, HSE06's change of gap, with the lattice free, always had the measured sign, and a median error of 0.02 eV, or 18% (15 to 34% in the meta-GGAs). It missed our check on the differences between one host's dopants. The array's shape matters. For 147 dopants in two shapes of cell, scaled to one concentration, r²SCAN's change of gap differed by a median of 0.012 eV (28% of it), and for one in ten by over 0.04 eV, or more than its own size. The edges are the host's own, at Γ and at Γ, and each is the mean of any states that the dopant splits, at one k-point of the cell. Its own states, a split-off one or another valley may lie further into the gap. To that is added the undoped host's change of gap, in r²SCAN, under the strain that would free the doped cell."], "agreement": {"margin": 0.01, "all methods": {"on_each_pair's_order": {"agree": 69, "disagree": 0, "too_close_to_tell": 9}}, "LAK against TASK": {"on_each_pair's_order": {"agree": 70, "disagree": 0, "too_close_to_tell": 8}, "mean_difference": -0.00608, "mean_absolute_difference_as_percent_of_the_mean_size": 6.3}, "r²SCAN against TASK": {"on_each_pair's_order": {"agree": 58, "disagree": 0, "too_close_to_tell": 8}, "mean_difference": 0.0183, "mean_absolute_difference_as_percent_of_the_mean_size": 19.8}, "HSE06 against TASK": {"on_each_pair's_order": {"agree": 47, "disagree": 0, "too_close_to_tell": 8}, "mean_difference": -0.00218, "mean_absolute_difference_as_percent_of_the_mean_size": 21.7}}}, {"quantity": "the Fermi level's depth into the valence band, in eV", "methods_and_checks": ["Plane-wave PAW calculations in VASP 6.6.1 (our patched build) of ordered supercells with the undoped lattice, on r²SCAN's structures (with rVV10 in a layered host), with no spin–orbit coupling. Our own script unfolds their bands onto the host's. The rise of the absorption edge, or of the Fermi level over the valence edge, missed our check: for 10 donors in oxides and GaN, HSE06's was always above the measured one, by a median of 0.24 eV, or 82%, and the meta-GGAs' by 0.23 to 0.29 eV. It had the right order in 39 of the 41 pairs of one lab's samples that differ by over 0.05 eV. Between two shapes of cell, for 120 donors and acceptors in r²SCAN, the dopant's effect on the Fermi level differed by a median of 0.006 eV (2% of its depth), and for one in ten by over 0.04 eV (9%). Its effect on the mass differed by under 4% of the mass for nine in ten."], "agreement": {"margin": 0.03, "all methods": {"on_each_pair's_order": {"agree": 0, "disagree": 0, "too_close_to_tell": 6}}, "r²SCAN against HSE06": {"on_each_pair's_order": {"agree": 0, "disagree": 0, "too_close_to_tell": 6}, "mean_difference": -0.00975, "mean_absolute_difference_as_percent_of_the_mean_size": 5.6}, "TASK against HSE06": {"on_each_pair's_order": {"agree": 0, "disagree": 0, "too_close_to_tell": 6}, "mean_difference": -0.0065, "mean_absolute_difference_as_percent_of_the_mean_size": 3.7}, "LAK against HSE06": {"on_each_pair's_order": {"agree": 0, "disagree": 0, "too_close_to_tell": 6}, "mean_difference": -0.0185, "mean_absolute_difference_as_percent_of_the_mean_size": 10.6}}}, {"quantity": "the holes' optical mass, in free electron masses", "methods_and_checks": ["Plane-wave PAW calculations in VASP 6.6.1 (our patched build) of ordered supercells with the undoped lattice, on r²SCAN's structures (with rVV10 in a layered host), with no spin–orbit coupling. Our own script unfolds their bands onto the host's. The masses missed our check against measured plasma energies: for 10 pairs of host and dopant, HSE06's median error was 32%, and the meta-GGAs' 19 to 34%. In HSE06, Mo in In₂O₃ got no mass, and counts as a miss. P in Ge was within 1%, Sn in In₂O₃ about 10% too light, C in GaAs 45% too heavy, and Nb in SrTiO₃ 65% too light. Two labs' masses for Al in ZnO themselves differ by a factor of 1.8. Between two shapes of cell, for 120 donors and acceptors in r²SCAN, the dopant's effect on the Fermi level differed by a median of 0.006 eV (2% of its depth), and for one in ten by over 0.04 eV (9%). Its effect on the mass differed by under 4% of the mass for nine in ten."], "agreement": {"margin": 0.04, "all methods": {"on_each_pair's_order": {"agree": 0, "disagree": 0, "too_close_to_tell": 6}}, "r²SCAN against HSE06": {"on_each_pair's_order": {"agree": 0, "disagree": 0, "too_close_to_tell": 6}, "mean_difference": 0.025, "mean_absolute_difference_as_percent_of_the_mean_size": 5.7}, "TASK against HSE06": {"on_each_pair's_order": {"agree": 0, "disagree": 0, "too_close_to_tell": 6}, "mean_difference": 0.0135, "mean_absolute_difference_as_percent_of_the_mean_size": 3.1}, "LAK against HSE06": {"on_each_pair's_order": {"agree": 0, "disagree": 0, "too_close_to_tell": 6}, "mean_difference": 0.0437, "mean_absolute_difference_as_percent_of_the_mean_size": 10.0}}}, {"quantity": "the holes' optical mass over that of the undoped host's rigid bands with as many, less one, in %", "methods_and_checks": ["Plane-wave PAW calculations in VASP 6.6.1 (our patched build) of ordered supercells with the undoped lattice, on r²SCAN's structures (with rVV10 in a layered host), with no spin–orbit coupling. Our own script unfolds their bands onto the host's. Between two shapes of cell, for 120 donors and acceptors in r²SCAN, the dopant's effect on the Fermi level differed by a median of 0.006 eV (2% of its depth), and for one in ten by over 0.04 eV (9%). Its effect on the mass differed by under 4% of the mass for nine in ten."], "agreement": {"margin": 8.0, "all methods": {"on_each_pair's_order": {"agree": 0, "disagree": 0, "too_close_to_tell": 6}}, "r²SCAN against HSE06": {"on_each_pair's_order": {"agree": 0, "disagree": 0, "too_close_to_tell": 6}, "mean_difference": 0.5, "mean_absolute_difference_as_percent_of_the_mean_size": null}, "TASK against HSE06": {"on_each_pair's_order": {"agree": 0, "disagree": 0, "too_close_to_tell": 6}, "mean_difference": 0.75, "mean_absolute_difference_as_percent_of_the_mean_size": null}, "LAK against HSE06": {"on_each_pair's_order": {"agree": 0, "disagree": 0, "too_close_to_tell": 6}, "mean_difference": 1.0, "mean_absolute_difference_as_percent_of_the_mean_size": null}}}, {"quantity": "the rise of the vertical absorption edge with holes, at the undoped lattice, in eV", "methods_and_checks": ["Plane-wave PAW calculations in VASP 6.6.1 (our patched build) of ordered supercells with the undoped lattice, on r²SCAN's structures (with rVV10 in a layered host), with no spin–orbit coupling. Our own script unfolds their bands onto the host's. None of these functionals has the carriers' dynamical screening, which narrows a real doped crystal's gap, and only the hybrid has part of their exchange. The rise of the absorption edge, or of the Fermi level over the valence edge, missed our check: for 10 donors in oxides and GaN, HSE06's was always above the measured one, by a median of 0.24 eV, or 82%, and the meta-GGAs' by 0.23 to 0.29 eV. It had the right order in 39 of the 41 pairs of one lab's samples that differ by over 0.05 eV."], "agreement": {"margin": 0.03, "all methods": {"on_each_pair's_order": {"agree": 6, "disagree": 0}}, "r²SCAN against HSE06": {"on_each_pair's_order": {"agree": 6, "disagree": 0}, "mean_difference": 0.00975, "mean_absolute_difference_as_percent_of_the_mean_size": 3.5}, "TASK against HSE06": {"on_each_pair's_order": {"agree": 6, "disagree": 0}, "mean_difference": -0.0122, "mean_absolute_difference_as_percent_of_the_mean_size": 5.2}, "LAK against HSE06": {"on_each_pair's_order": {"agree": 6, "disagree": 0}, "mean_difference": -0.0372, "mean_absolute_difference_as_percent_of_the_mean_size": 13.5}}}, {"quantity": "the lattice's mean linear strain over the dopants' density, in Å³", "methods_and_checks": [{"for": ["C", "N", "O", "F", "Si", "P", "Cl", "Ge", "Sn", "Sb", "Bi"], "about": "r²SCAN in VASP 6.6.1 (our patched build): the stress of an ordered supercell, relaxed at the undoped lattice, over the host's stiffness. Against measured lattices, for 17 dopants in Si, Ge, diamond, GaAs, GaSb and two oxides, the median error in the strain over the dopants' density was 0.25 Å³, or 9%, with every sign right, which passed our check. In those oxides, Nb's in SrTiO₃ was 1% too large, and Sn's in In₂O₃ 37% too small. It has no layered host."}, {"for": ["S", "Se", "Te"], "about": "r²SCAN in VASP 6.6.1 (our patched build): the stress of an ordered supercell, relaxed at the undoped lattice, over the host's stiffness. Against measured lattices, for 17 dopants in Si, Ge, diamond, GaAs, GaSb and two oxides, the median error in the strain over the dopants' density was 0.25 Å³, or 9%, with every sign right, which passed our check. In those oxides, Nb's in SrTiO₃ was 1% too large, and Sn's in In₂O₃ 37% too small. It has no layered host. "}]}, {"quantity": "the scattering potential for holes, in eV Å³", "methods_and_checks": ["Plane-wave PAW calculations in VASP 6.6.1 (our patched build) of ordered supercells with the undoped lattice, on r²SCAN's structures (with rVV10 in a layered host), with no spin–orbit coupling. Our own script unfolds their bands onto the host's. The array folds host states near the valence edge onto each other, and the dopant's self-consistent potential mixes them. The scattering potential is the root-mean-square matrix element between those that first become nearly level, about 0.24 eV from the edge and 0.52 Å⁻¹ apart, times the cell's volume. Where a second band is nearly level at the same wavevector, the mean includes the element with it too, which may be zero by symmetry. In the Born approximation the rate of scattering between them goes as its square. It isn't a mobility, and says nothing of scattering between other states. It's left out where the dopant mixes them strongly with further levels. It hasn't been checked against measurements."], "agreement": {"margin": 10.0, "all methods": {"on_each_pair's_order": {"agree": 6, "disagree": 0}}, "r²SCAN against HSE06": {"on_each_pair's_order": {"agree": 6, "disagree": 0}, "mean_difference": -6.5, "mean_absolute_difference_as_percent_of_the_mean_size": 6.8}, "TASK against HSE06": {"on_each_pair's_order": {"agree": 6, "disagree": 0}, "mean_difference": 2.5, "mean_absolute_difference_as_percent_of_the_mean_size": 4.2}, "LAK against HSE06": {"on_each_pair's_order": {"agree": 6, "disagree": 0}, "mean_difference": 1.75, "mean_absolute_difference_as_percent_of_the_mean_size": 4.4}}}, {"quantity": "the gap between the cell's own filled and empty bands, at the undoped lattice, in eV"}, {"quantity": "the scattering potential for electrons, in eV Å³", "methods_and_checks": ["Plane-wave PAW calculations in VASP 6.6.1 (our patched build) of ordered supercells with the undoped lattice, on r²SCAN's structures (with rVV10 in a layered host), with no spin–orbit coupling. Our own script unfolds their bands onto the host's. The array folds host states near the conduction edge onto each other, and the dopant's self-consistent potential mixes them. The scattering potential is the root-mean-square matrix element between those that first become nearly level, about 1.27 eV from the edge and 0.90 Å⁻¹ apart, times the cell's volume. Where a second band is nearly level at the same wavevector, the mean includes the element with it too, which may be zero by symmetry. In the Born approximation the rate of scattering between them goes as its square. It isn't a mobility, and says nothing of scattering between other states. It's left out where the dopant mixes them strongly with further levels. It hasn't been checked against measurements."], "agreement": {"margin": 10.0, "all methods": {"on_each_pair's_order": {"agree": 28, "disagree": 1, "too_close_to_tell": 4}}, "TASK against r²SCAN": {"on_each_pair's_order": {"agree": 19, "disagree": 0, "too_close_to_tell": 2}, "mean_difference": 1.71, "mean_absolute_difference_as_percent_of_the_mean_size": 6.9}, "HSE06 against r²SCAN": {"on_each_pair's_order": {"agree": 18, "disagree": 0, "too_close_to_tell": 3}, "mean_difference": 0.0, "mean_absolute_difference_as_percent_of_the_mean_size": 3.5}, "LAK against r²SCAN": {"on_each_pair's_order": {"agree": 11, "disagree": 0, "too_close_to_tell": 4}, "mean_difference": 3.17, "mean_absolute_difference_as_percent_of_the_mean_size": 11.3}}}, {"quantity": "the Fermi level's depth into the conduction band, in eV", "methods_and_checks": ["Plane-wave PAW calculations in VASP 6.6.1 (our patched build) of ordered supercells with the undoped lattice, on r²SCAN's structures (with rVV10 in a layered host), with no spin–orbit coupling. Our own script unfolds their bands onto the host's. The rise of the absorption edge, or of the Fermi level over the valence edge, missed our check: for 10 donors in oxides and GaN, HSE06's was always above the measured one, by a median of 0.24 eV, or 82%, and the meta-GGAs' by 0.23 to 0.29 eV. It had the right order in 39 of the 41 pairs of one lab's samples that differ by over 0.05 eV. Between two shapes of cell, for 120 donors and acceptors in r²SCAN, the dopant's effect on the Fermi level differed by a median of 0.006 eV (2% of its depth), and for one in ten by over 0.04 eV (9%). Its effect on the mass differed by under 4% of the mass for nine in ten."], "agreement": {"margin": 0.03, "all methods": {"on_each_pair's_order": {"agree": 1, "disagree": 0, "too_close_to_tell": 2}}, "r²SCAN against HSE06": {"on_each_pair's_order": {"agree": 1, "disagree": 0, "too_close_to_tell": 2}, "mean_difference": -0.068, "mean_absolute_difference_as_percent_of_the_mean_size": 4.9}, "TASK against HSE06": {"on_each_pair's_order": {"agree": 1, "disagree": 0, "too_close_to_tell": 2}, "mean_difference": -0.124, "mean_absolute_difference_as_percent_of_the_mean_size": 8.9}, "LAK against HSE06": {"on_each_pair's_order": {"agree": 1, "disagree": 0, "too_close_to_tell": 2}, "mean_difference": -0.196, "mean_absolute_difference_as_percent_of_the_mean_size": 14.2}}}, {"quantity": "the electrons' optical mass, in free electron masses", "methods_and_checks": ["Plane-wave PAW calculations in VASP 6.6.1 (our patched build) of ordered supercells with the undoped lattice, on r²SCAN's structures (with rVV10 in a layered host), with no spin–orbit coupling. Our own script unfolds their bands onto the host's. The masses missed our check against measured plasma energies: for 10 pairs of host and dopant, HSE06's median error was 32%, and the meta-GGAs' 19 to 34%. In HSE06, Mo in In₂O₃ got no mass, and counts as a miss. P in Ge was within 1%, Sn in In₂O₃ about 10% too light, C in GaAs 45% too heavy, and Nb in SrTiO₃ 65% too light. Two labs' masses for Al in ZnO themselves differ by a factor of 1.8. Between two shapes of cell, for 120 donors and acceptors in r²SCAN, the dopant's effect on the Fermi level differed by a median of 0.006 eV (2% of its depth), and for one in ten by over 0.04 eV (9%). Its effect on the mass differed by under 4% of the mass for nine in ten."], "agreement": {"margin": 0.02, "all methods": {"on_each_pair's_order": {"agree": 0, "disagree": 0, "too_close_to_tell": 3}}, "r²SCAN against HSE06": {"on_each_pair's_order": {"agree": 0, "disagree": 0, "too_close_to_tell": 3}, "mean_difference": 0.00767, "mean_absolute_difference_as_percent_of_the_mean_size": 3.3}, "TASK against HSE06": {"on_each_pair's_order": {"agree": 0, "disagree": 0, "too_close_to_tell": 3}, "mean_difference": 0.033, "mean_absolute_difference_as_percent_of_the_mean_size": 14.3}, "LAK against HSE06": {"on_each_pair's_order": {"agree": 0, "disagree": 0, "too_close_to_tell": 3}, "mean_difference": 0.0223, "mean_absolute_difference_as_percent_of_the_mean_size": 9.7}}}, {"quantity": "the electrons' optical mass over that of the undoped host's rigid bands with as many, less one, in %", "methods_and_checks": ["Plane-wave PAW calculations in VASP 6.6.1 (our patched build) of ordered supercells with the undoped lattice, on r²SCAN's structures (with rVV10 in a layered host), with no spin–orbit coupling. Our own script unfolds their bands onto the host's. Between two shapes of cell, for 120 donors and acceptors in r²SCAN, the dopant's effect on the Fermi level differed by a median of 0.006 eV (2% of its depth), and for one in ten by over 0.04 eV (9%). Its effect on the mass differed by under 4% of the mass for nine in ten."], "agreement": {"margin": 8.0, "all methods": {"on_each_pair's_order": {"agree": 0, "disagree": 0, "too_close_to_tell": 3}}, "r²SCAN against HSE06": {"on_each_pair's_order": {"agree": 0, "disagree": 0, "too_close_to_tell": 3}, "mean_difference": 0.333, "mean_absolute_difference_as_percent_of_the_mean_size": null}, "TASK against HSE06": {"on_each_pair's_order": {"agree": 0, "disagree": 0, "too_close_to_tell": 3}, "mean_difference": 0.0, "mean_absolute_difference_as_percent_of_the_mean_size": null}, "LAK against HSE06": {"on_each_pair's_order": {"agree": 0, "disagree": 0, "too_close_to_tell": 3}, "mean_difference": 0.333, "mean_absolute_difference_as_percent_of_the_mean_size": null}}}, {"quantity": "the rise of the vertical absorption edge with electrons, at the undoped lattice, in eV", "methods_and_checks": ["Plane-wave PAW calculations in VASP 6.6.1 (our patched build) of ordered supercells with the undoped lattice, on r²SCAN's structures (with rVV10 in a layered host), with no spin–orbit coupling. Our own script unfolds their bands onto the host's. None of these functionals has the carriers' dynamical screening, which narrows a real doped crystal's gap, and only the hybrid has part of their exchange. The rise of the absorption edge, or of the Fermi level over the valence edge, missed our check: for 10 donors in oxides and GaN, HSE06's was always above the measured one, by a median of 0.24 eV, or 82%, and the meta-GGAs' by 0.23 to 0.29 eV. It had the right order in 39 of the 41 pairs of one lab's samples that differ by over 0.05 eV."], "agreement": {"margin": 0.03, "all methods": {"on_each_pair's_order": {"agree": 0, "disagree": 0, "too_close_to_tell": 3}}, "r²SCAN against HSE06": {"on_each_pair's_order": {"agree": 0, "disagree": 0, "too_close_to_tell": 3}, "mean_difference": -0.049, "mean_absolute_difference_as_percent_of_the_mean_size": 3.4}, "TASK against HSE06": {"on_each_pair's_order": {"agree": 0, "disagree": 0, "too_close_to_tell": 3}, "mean_difference": -0.0967, "mean_absolute_difference_as_percent_of_the_mean_size": 6.7}, "LAK against HSE06": {"on_each_pair's_order": {"agree": 0, "disagree": 0, "too_close_to_tell": 3}, "mean_difference": -0.183, "mean_absolute_difference_as_percent_of_the_mean_size": 12.7}}}]}